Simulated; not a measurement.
{"formula": "BaRhSn4", "space_group": "Cmcm", "property": "Bader charges", "method": {"name": "r²SCAN, with Bader's analysis of the density", "program": "our DFT code", "known_error": "In our tests on over 100 crystals, our DFT code's and VASP's mean charges of an element differed by 0.01 e in the median, and by about 0.3 e at most, in perchlorates, where our DFT code's match a calculation with all the electrons."}, "notes": ["Sites are numbered by element in the order of the structure's list, and are given only where an element's atoms differ by 0.05 e or more.", "A Bader charge is not an oxidation state: in a salt it's usually smaller, and in an alloy it also counts how the atoms share the space.", "Our own script averages the atoms' charges, and gives any maximum of the density on a bond between two like atoms of a non-metal or metalloid to those atoms.", "Electrons between the atoms, as in an electride, count as an atom's unless the density has a maximum there.", "The values leave out spin–orbit coupling."], "structure": {"cell": {"a": 4.633, "b": 18.218, "c": 7.402}, "sites": [["Ba", "4c", 0, 0.3844, 0.25], ["Rh", "4c", 0, 0.714, 0.25], ["Sn", "4a", 0, 0, 0], ["Sn", "4c", 0, 0.5713, 0.25], ["Sn", "8f", 0, 0.1927, 0.0442]], "relaxed_in": "r²SCAN", "starting_structure": "a calculated one from the Alexandria database"}, "values": {"mean_charges_e": {"Ba": 1.18, "Rh": -0.99, "Sn": -0.05}, "charges_of_unlike_sites_e": {"Sn1": -0.37, "Sn2": 0.0, "Sn3": 0.09}, "mean_basin_volumes_Å3": {"Ba": 26.2, "Rh": 22.0, "Sn": 27.0}}, "ground_state": {"method": "r²SCAN", "program": "our DFT code", "energy_above_hull_meV_per_atom": 44, "magnetic_order": "none"}, "run_times": {"this_property": ["Our DFT code, r²SCAN single point with Bader charges (12 atoms, 360 k-points): 20 s on 16 vCPUs (AMD EPYC)."]}}